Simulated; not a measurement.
{"formula": "CoNi3", "space_group": "Pmm2", "property": "relaxed structure and formation energy", "method": {"name": "r²SCAN", "program": "dft", "known_error": "On magnetic metals in our tests, it missed measured formation enthalpies by 0.08 eV per atom and volumes by 2% on average. Its competing phases and elements may have used any of our builds. Put on one zero, their energies agreed within 0.13 meV per atom in nine of ten, but about one magnetic run in fifty ended in another state."}, "notes": ["A learned potential took the relaxation's first steps, and DFT finished it. No distortion of lower symmetry was looked for, except any that an order of spins or orbitals brings, so the crystal may be unstable against one.", "The hull is built from a list of measured and predicted phases of these elements, in the same method. Most of those were relaxed by a learned potential and then loosely by DFT, which in a few left the potential's cell as it was.", "In our tests the cohesive energies of 22 transition metals missed by 0.4 eV per atom on average, and a compound carries its elements' errors in proportion.", "The states at the Fermi level are averaged over about 0.1 eV.", "A label such as Ni1 counts that element's sites, in the structure's order.", "The formation energy is relative to ferromagnetic fcc Co (lower in r²SCAN than its usual form) and ferromagnetic fcc Ni.", "r²SCAN puts the magnetic metals Cr, Fe and Co too low in energy beside many of their compounds, so one that has been made can seem unstable, most of all where that element is among its competing phases. In our tests, the formation energies of CoSb, Co₂P, Zr₂Co, HfCo₂, FeGe, FeSi and Cr₃Si lay about 0.1 to 0.2 eV per atom above measured ones, but those of Pt's alloys with Cr or Fe (CrPt₃, FePt, FePt₃ and Fe₃Pt) lay about as far below.", "r²SCAN can give a metal moments that are too large, or that the real one lacks, and can choose the wrong order."], "structure": {"cell": {"a": 2.452, "b": 4.018, "c": 4.29}, "sites": [["Co", "1a", 0, 0, 0], ["Ni", "1b", 0, 0.5, 0.3256], ["Ni", "1c", 0.5, 0, 0.4986], ["Ni", "1d", 0.5, 0.5, 0.8252]], "relaxed_in": "r²SCAN", "before_relaxation": {"source": "a calculated one from the Alexandria database", "space_group": "Pmm2", "cell": {"a": 2.473, "b": 4.066, "c": 4.334}, "sites": [["Co", "1a", 0, 0, 0], ["Ni", "1b", 0, 0.5, 0.3254], ["Ni", "1c", 0.5, 0, 0.4998], ["Ni", "1d", 0.5, 0.5, 0.8267]]}}, "values": {"formation_energy_eV_per_atom": 0.023, "energy_above_hull_meV_per_atom": 36, "cohesive_energy_eV_per_atom": 4.65, "band_gap_eV": 0.0, "states_at_fermi_level_per_eV_per_atom": 1.32, "unenhanced_sommerfeld_coefficient_mJ_per_K2_per_mol_of_atoms": 3.11, "density_g_per_cm3": 9.23, "volume_Å3_per_atom": 10.57, "magnetic_order": "ferromagnetic", "kind_of_order_is_decided_in_this_method": true, "net_moment_μB_per_formula_unit": 4.09, "dimensions_of_bonding": 3, "is_polar": true, "nearest_neighbours_Å": {"Co–Ni": 2.45, "Ni–Ni": 2.45}, "neighbours": {"Co": "10 Ni (2 at 2.45, 6 at 2.47 and 2 at 2.48 Å) and 2 Co at 2.45 Å [anticuboctahedron]", "Ni1": "2 Co at 2.45 Å and 10 Ni (2 at 2.45 and 8 at 2.47 Å) [anticuboctahedron]", "Ni2": "8 Ni (4 at 2.45 and 4 at 2.47 Å) and 4 Co (2 at 2.47 and 2 at 2.48 Å) [anticuboctahedron]", "Ni3": "8 Ni (4 at 2.45 and 4 at 2.47 Å) and 4 Co at 2.47 Å [anticuboctahedron]"}, "lowest_mixture_of_other_formulas": [{"formula": "CoNi8", "space_group": "I4/mmm", "share_of_atoms": 0.643, "formation_energy_eV_per_atom": -0.007, "structure_is_from": "Alexandria"}, {"formula": "CoNi", "space_group": "Pmma", "share_of_atoms": 0.357, "formation_energy_eV_per_atom": -0.024, "structure_is_from": "our own calculations"}], "energy_above_that_mixture_meV_per_atom": 36}, "measured": ["Measured on CoNi3 (alloy, Fm-3m): saturation moment per atom 0.9625 μB (magnetic induction).", "Measured on Co0.25Ni0.75 (alloy, fcc, Fm-3m): saturation moment per atom 0.876 μB (298 K).", "Measured on Ni3Co (Fm-3m): saturation moment per atom 0.9 μB (extrapolated to 0 K and infinite field, magnetic induction)."], "notes_on_the_results": {"notes": ["Another structure of this formula, one built by analogy with a form of CoPt₃, in space group R-3m, lies 21 meV per atom below the crystal. That structure has a formation energy of 0.003 eV per atom and 10.5 Å³ per atom, and is listed with 4 atoms in its primitive cell. On its own mesh of k-points, that structure's gap is zero in r²SCAN."]}, "run_times": {"relaxation_and_ground_state": ["The learned potential PET-OMat, first guess at the structure, which DFT may not use (4 atoms): 9 s on 4 vCPUs (Intel Xeon).", "r²SCAN single point, 33 runs: from 5 s (4 atoms, 672 k-points, light settings) to 47 s (8 atoms, 360 k-points, spin-polarised, light settings) on 4 vCPUs, summing to 14 min.", "r²SCAN single point, 3 runs (8 atoms, spin-polarised): from 18 s (360 k-points, light settings) to 22 s (1,008 k-points) on 16 vCPUs (Intel Xeon), summing to 62 s.", "r²SCAN relaxation, 4 runs (spin-polarised): from 9 s (4 atoms, 910 k-points, 5 steps) to 63 s (4 atoms, 5,016 k-points, 6 steps) on 16 vCPUs (Intel Xeon), summing to 2.1 min.", "r²SCAN single point with band energies (4 atoms, 5,016 k-points, bands at 750 k-points, spin-polarised): 38 s on 16 vCPUs (Intel Xeon).", "Together these used 2.0 vCPU-hours."]}}